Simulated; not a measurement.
{"formula": "ZrW2O8", "space_group": "P-3m1", "property": "orbital make-up of the electronic states", "method": {"name": "r²SCAN+rVV10, with Löwdin's projections of the states", "program": "our DFT code", "known_error": "In our tests on 61 crystals, our DFT code and VASP agreed within 0.05 eV on a centre and 1 point on a share nine times in ten, but another choice of orbitals often changes a share by 10 to 60% of itself, and typically moves a centre by 0.1 eV, or by 0.3 for an early metal's d and 0.7 for a metal's p."}, "notes": ["Our DFT code projects the states on free atoms' orbitals, made orthogonal by Löwdin's method, and our own script averages over energy, so counts and shares are approximate.", "A shell's centre is the mean energy of the middle 80% of its filled states, over all its element's atoms, and its marks are the means around their 10% and 90% points. Its count includes its share of the bonds, so a formally empty shell has one too.", "What a shell has below the lowest energy that is counted, as in the 2s bands of N, O and F, is left out, so its count can be short.", "Energies are from the valence-band top, and states are counted down to −12 eV. A shell may have gaps between its marks, so its centre is a mean and needn't be a level. Weight in a distant band can pull a mark far out, and the centre too.", "The shares of the highest filled and the lowest empty state are means over any states that are degenerate with them. Those within 0.3 eV can differ, since a flatter band nearby can outweigh that state.", "The rest of the states lies in shells that aren't named, such as most elements' outer s, or in no orbital, as between the atoms. Most metals' empty p shells aren't projected on, so their neighbours' counts and shares take in part of that weight.", "These states are calculated without spin–orbit coupling, which would split W 5d.", "The remaining notes are on the crystal's structure and ground state.", "In a wide-gap oxide of Ti, V, Nb, Ta, Mo or W, the gap in r²SCAN+rVV10 is typically 0 to 15% below the measured edge of absorption, by our tests."], "caution": "The crystal's structure or ground state is in some doubt; see the notes after the results.", "structure": {"cell": {"a": 5.955, "c": 5.417}, "sites": [["Zr", "1a", 0, 0, 0], ["W", "2d", "1/3", "2/3", 0.3132], ["O", "2d", "1/3", "2/3", 0.631], ["O", "6i", 0.1675, 0.8325, 0.2133]], "relaxed_in": "r²SCAN+rVV10", "starting_structure": "a calculated one from the Alexandria database"}, "values": {"filled_shells": {"Zr 4d": {"electrons_per_atom": 1.6, "centre_eV": -3.25, "lower_mark_eV": -4.7, "upper_mark_eV": -1.2}, "W 5d": {"electrons_per_atom": 3.1, "centre_eV": -3.47, "lower_mark_eV": -4.6, "upper_mark_eV": -2.3}, "O 2p": {"electrons_per_atom": 4.8, "centre_eV": -1.94, "lower_mark_eV": -4.2, "upper_mark_eV": -0.3}}, "shares_within_0.3_eV_of_the_valence_band_top_percent": {"O 2p": 97, "W 5d": 1, "the rest": 1}, "shares_within_0.3_eV_of_the_conduction_band_bottom_percent": {"W 5d": 43, "Zr 4d": 41, "O 2p": 12, "the rest": 4}, "shares_of_the_highest_filled_state_percent": {"O 2p": 98, "the rest": 1}, "shares_of_the_lowest_empty_state_percent": {"W 5d": 45, "Zr 4d": 42, "O 2p": 9, "the rest": 4}}, "ground_state": {"method": "r²SCAN+rVV10", "program": "our DFT code", "energy_above_hull_meV_per_atom": 82, "magnetic_order": "none"}, "notes_on_the_results": {"notes": ["The remaining notes are on the crystal's structure and ground state.", "The crystal's relaxation moved far from the starting structure.", "Another structure of this formula, one built by analogy with a form of ZrMo₂O₈, in space group C2/m, lies 20 meV per atom below the crystal."]}, "run_times": {"this_property": ["Our DFT code, r²SCAN+rVV10 single point with density of states (11 atoms, 5×5×5 k-mesh, 1,210-point k-mesh for the density of states): 10 s on 16 vCPUs (AMD EPYC)."]}}